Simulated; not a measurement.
{"formula": "InGaO2", "space_group": "R-3m", "property": "Seebeck coefficient against doping and temperature", "of": {"carriers": "electrons"}, "method": {"name": "Boltzmann equation at a constant relaxation time, on HSE06's bands with spin–orbit coupling, as our own script fitted them to its levels and r²SCAN's", "program": "The DFT code and BoltzTraP2 26.3.1", "known_error": "In our tests on five undoped semimetals at 300 K, it had the wrong sign in two, and missed the measured coefficients by 8 to 79 μV/K, while it gave another, Fe₂VAl, a false gap of about 1 eV. In later tests with the DFT code on ScAs and WSi₂, whose bands overlap by over 1 eV, it had the right signs, and missed their small coefficients by up to 7 μV/K. In our tests on 16 doped crystals with gaps under 1 eV in r²SCAN, it missed 66 measured coefficients by 20 μV/K in the median, and nine in ten by under 70."}, "notes": ["BoltzTraP2 interpolated the bands from 565 k-points that symmetry leaves distinct, and misses further points near the edges by about 1 meV.", "The undoped values hang on the gap, and the coefficient above all on the assumption that electrons and holes have the same relaxation time.", "Each mass is that of one parabolic band with as many electrons and the same conductivity or Seebeck coefficient. Those are of the electrons alone, and count the undoped crystal's own among them.", "The values without an axis are for grains of all orientations side by side.", "While one sign of carrier conducts, the coefficient depends on how the relaxation time changes with energy, and not on its length. The second set of values has scattering in proportion to the density of states, which in doped crystals missed measurements by more, nearly always falling short, and sometimes had the wrong sign.", "Doping only moves the Fermi level in the static crystal's bands, which is crude at 10²¹ per cm³. Phonon drag and polarons are left out, and whether the crystal can be so doped or so heated isn't calculated."], "caution": "Some of these results are doubtful; see the notes after them.", "structure": {"cell": {"a": 2.988, "c": 19.594}, "sites": [["In", "3a", 0, 0, 0], ["Ga", "3b", 0, 0, 0.5], ["O", "6c", 0, 0, 0.1151]], "relaxed_in": "r²SCAN", "starting_structure": "a calculated one from the Alexandria database"}, "values": {"net_doping_per_cm3": [1e+18, 1e+19, 1e+20, 1e+21], "seebeck_coefficient_microvolt_per_K": {"300 K": [138, 0, -106, -37], "600 K": [93, 68, -131, -74], "900 K": [65, 53, -91, -106]}, "seebeck_coefficient_with_scattering_by_density_of_states_microvolt_per_K": {"300 K": [189, 150, -65, -14], "600 K": [135, 141, 24, -27], "900 K": [112, 116, 98, -39]}, "seebeck_coefficient_by_axis_microvolt_per_K": {"a": {"300 K": [152, 24, -106, -39], "600 K": [104, 83, -125, -77], "900 K": [76, 65, -80, -111]}, "c": {"300 K": [-304, -252, -102, -20], "600 K": [-291, -275, -167, -40], "900 K": [-283, -275, -203, -59]}}, "conductivity_over_relaxation_time_1e18_per_ohm_m_s": {"300 K": [3.0, 2.3, 11, 110], "600 K": [9.8, 8.8, 12, 110], "900 K": [17, 16, 16, 100]}, "conductivity_over_relaxation_time_by_axis_1e18_per_ohm_m_s": {"a": {"300 K": [4.3, 3.2, 13, 150], "600 K": [14, 13, 15, 140], "900 K": [25, 24, 22, 140]}, "c": {"300 K": [0.27, 0.62, 4.9, 31], "600 K": [0.85, 1.1, 4.7, 29], "900 K": [1.5, 1.7, 4.6, 27]}}, "undoped_seebeck_coefficient_microvolt_per_K": {"300 K": 145, "600 K": 95, "900 K": 66}, "undoped_seebeck_coefficient_with_scattering_by_density_of_states_microvolt_per_K": {"300 K": 186, "600 K": 134, "900 K": 112}, "undoped_seebeck_coefficient_by_axis_microvolt_per_K": {"a": {"300 K": 157, "600 K": 106, "900 K": 77}, "c": {"300 K": -308, "600 K": -293, "900 K": -284}}, "undoped_conductivity_over_relaxation_time_1e18_per_ohm_m_s": {"300 K": 3.2, "600 K": 9.9, "900 K": 17}, "undoped_conductivity_over_relaxation_time_by_axis_1e18_per_ohm_m_s": {"a": {"300 K": 4.7, "600 K": 14, "900 K": 25}, "c": {"300 K": 0.25, "600 K": 0.83, "900 K": 1.5}}, "undoped_carriers_of_each_sign_per_cm3": {"300 K": 4.3e+18, "600 K": 1.6e+19, "900 K": 3.4e+19}, "fermi_level_above_the_conduction_band_bottom_eV": {"300 K": [-0.03, -0.01, 0.09, 0.37], "600 K": [-0.06, -0.04, 0.06, 0.36], "900 K": [-0.08, -0.07, 0.03, 0.34]}, "conductivity_mass_in_electron_masses": {"300 K": [0.26, 0.26, 0.27, 0.26], "600 K": [0.27, 0.27, 0.27, 0.27], "900 K": [0.27, 0.27, 0.27, 0.27]}, "seebeck_mass_in_electron_masses": {"300 K": [0.83, 0.83, 0.85, 1.2], "600 K": [0.89, 0.89, 0.92, 1.3], "900 K": [0.99, 0.99, 1.0, 1.3]}, "highest_power_factor_over_relaxation_time_1e10_W_per_m_K2_s": {"300 K": 17, "600 K": 57, "900 K": 120}, "doping_at_that_power_factor_per_cm3": {"300 K": 7e+20, "600 K": 1e+21, "900 K": 1e+21}, "seebeck_coefficient_at_that_power_factor_microvolt_per_K": {"300 K": -47, "600 K": -74, "900 K": -106}, "with_a_coefficient_of_at_least_100_microvolt_per_K": {"highest_power_factor_over_relaxation_time_1e10_W_per_m_K2_s": {"300 K": 12, "600 K": 50}, "doping_at_that_power_factor_per_cm3": {"300 K": 1e+20, "600 K": 5e+20}, "seebeck_coefficient_at_that_power_factor_microvolt_per_K": {"300 K": -102, "600 K": -101}}, "gap_of_these_bands_eV": 0.05}, "ground_state": {"method": "r²SCAN", "program": "dft", "energy_above_hull_meV_per_atom": 49, "magnetic_order": "none"}, "notes_on_the_results": {"notes": ["The bands are r²SCAN's, corrected by a fit to HSE06's own levels at 75 k-points. Near the edges the fit misses a point that is left out of it by about 2 meV, on average.", "The bands have a gap of 0.05 eV, against an overlap of 0.08 eV in r²SCAN with spin–orbit coupling. A narrow gap or an overlap can change much with the method, and these results with it.", "Within 0.3 eV of their bottom, the conduction bands have minima at the zone-boundary point k = (0.5, 0, 0.5) (3 valleys) and at a point near k = (0.33, 0.34, 0.67) (2 valleys, 0.28 eV higher). Here k is in the reciprocal axes of the conventional cell. Valleys with a barrier of under 15 meV between them count as one.", "If the real crystal has a gap, even HSE06 may leave it too narrow or closed, since the structure was relaxed without one, which can move the bonds that set it.", "The undoped crystal's own electrons and holes change the coefficient by 10 μV/K or more up to 10¹⁹ per cm³ at 300 K, up to 10²⁰ at 600 K and up to 10²⁰ at 900 K, and the second set's often at heavier doping and lower temperature too. Those values, of which some even have their sign reversed, hang on the gap, and on giving electrons and holes the same relaxation time.", "The highest power factor is sought among the dopings of 10¹⁷ to 10²¹ per cm³ that give the coefficient the carriers' own sign, and leave the Fermi level within 0.5 eV of the gap. At 600 and 900 K it is still rising at one of those limits. At 300 and 600 K its coefficient is under 100 μV/K in size, so the carriers' own conduction of heat would leave a poor thermoelectric.", "The remaining notes are on the crystal's structure and ground state.", "The ground state's bands, in r²SCAN, touch or overlap only slightly, and that functional can close a real gap."]}, "run_times": {"this_property": ["r²SCAN+SOC single point with band energies, 5 runs (4 atoms, 432 k-points): from 8 s (bands at 5 k-points) to 22 s (bands at 88 k-points) on 4 vCPUs (Intel Xeon), summing to 68 s.", "r²SCAN+SOC single point with band energies, 2 runs (4 atoms, 432 k-points): 9 s (bands at 164 k-points) and 9 s (bands at 253 k-points) on 16 vCPUs (Intel Xeon).", "Gaussian-process model of a hybrid's correction to the bands, 3 runs: 2 s each on 4 vCPUs (AMD EPYC), summing to 6 s.", "HSE06+SOC single point with band energies, 2 runs (4 atoms, 196 k-points, light settings): 36 s (bands at 27 k-points) and 38 s (bands at 20 k-points) on 16 vCPUs.", "BoltzTraP2, band interpolation and Boltzmann transport (4 atoms, 2 bands, 565 irreducible k-points): 53 s on 4 vCPUs (AMD EPYC).", "BoltzTraP2, band interpolation and search for valleys (4 atoms, 2 bands, 565 irreducible k-points): 52 s on 4 vCPUs (AMD EPYC).", "Together these used 36 vCPU-minutes."]}}